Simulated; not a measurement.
{"material": "amorphous La₅₂Hf₄₈ oxide", "nominal_atomic_percent": {"Hf": 17.52, "La": 18.98, "O": 63.5}, "how_its_cells_were_made": "The learned potential PET-MAD-S 1.6 cooled 6 melts of about 100 atoms (starting temperature 4400 to 4500 K) at 98 to 290 K/ps, with its pressure corrected to DFT's, to 45% of their starting temperature, and then to 300 K in a few ps. VASP, in r²SCAN+rVV10 without spin, then relaxed each glass's atoms and volume at 0 K. Springs kept the hot anions from pairing. So fast a quench leaves more disorder than a real glass has, and the composition may really crystallise or unmix.", "cell": "Number 2 of 6. One cell's values scatter about the glass's.", "atoms_in_the_cell": {"Hf": 18, "La": 20, "O": 66}, "structure": {"method": "A learned potential's quench, last relaxed in r²SCAN+rVV10 by our DFT code.", "cubic_cell_side_angstrom": 11.752, "positions_angstrom": {"Hf": [[6.56, 1.11, 11.02], [2.5, 7.96, 1.36], [8.25, 8.7, 4.11], [2.73, 11.04, 2.7], [6.12, 11.32, 4.38], [5.06, 1.69, 2.03], [11.18, 5.88, 8.34], [8.97, 6.45, 1.97], [0.89, 0.01, 9.1], [2.02, 3.5, 6.87], [1.53, 7.16, 6.24], [5.66, 7.36, 9.33], [8.04, 6.19, 6.97], [9.31, 11.48, 9.8], [9.48, 11.68, 3.9], [11.11, 1.38, 6.81], [5.46, 4.43, 7.73], [1.14, 1.79, 4.21]], "La": [[10.44, 8.97, 7.01], [3.94, 10.17, 11.05], [3.49, 1.99, 9.81], [11.59, 8.27, 11.05], [8.65, 6.0, 10.47], [1.78, 3.27, 1.14], [8.18, 2.67, 8.62], [6.67, 10.26, 7.64], [11.69, 0.07, 0.67], [2.98, 4.98, 3.79], [7.58, 9.43, 0.65], [2.65, 10.49, 6.46], [5.41, 6.31, 1.22], [10.97, 5.04, 4.56], [2.57, 6.02, 9.81], [11.69, 3.12, 10.02], [0.04, 8.88, 3.58], [8.99, 2.93, 1.29], [7.67, 2.75, 5.1], [5.15, 7.39, 5.54]], "O": [[2.8, 11.28, 8.92], [11.42, 6.03, 10.38], [2.49, 9.13, 3.14], [0.48, 8.09, 1.43], [3.7, 3.41, 7.97], [4.83, 6.24, 3.56], [5.96, 1.59, 3.84], [6.24, 5.37, 6.15], [9.0, 10.09, 8.41], [10.82, 10.94, 2.58], [1.3, 1.16, 10.72], [2.07, 11.65, 4.52], [8.51, 7.67, 5.78], [9.52, 7.49, 0.4], [7.8, 5.19, 0.8], [0.93, 4.55, 8.27], [7.4, 7.61, 2.49], [11.17, 0.76, 4.87], [11.46, 10.55, 10.15], [1.65, 1.12, 2.28], [1.15, 6.63, 4.28], [9.89, 7.45, 3.47], [9.26, 1.93, 6.71], [2.21, 8.08, 11.08], [2.55, 5.32, 6.14], [6.2, 10.9, 11.4], [6.76, 2.03, 1.11], [3.95, 3.29, 2.16], [9.77, 9.85, 4.91], [2.06, 10.52, 0.87], [5.0, 11.11, 6.02], [8.58, 1.67, 10.89], [5.02, 9.22, 9.18], [2.24, 3.82, 10.68], [9.89, 4.29, 9.03], [2.68, 2.64, 5.14], [0.88, 3.61, 3.26], [7.05, 7.67, 10.78], [8.97, 4.74, 5.97], [7.39, 0.24, 9.18], [9.41, 6.97, 8.37], [6.67, 7.8, 7.59], [7.88, 10.5, 3.0], [7.78, 0.15, 5.28], [10.58, 1.14, 8.97], [4.44, 1.1, 0.07], [2.82, 6.02, 1.51], [4.47, 8.51, 0.98], [9.03, 1.77, 3.25], [11.23, 2.52, 0.53], [3.23, 8.27, 6.35], [9.69, 4.73, 2.68], [0.9, 7.38, 8.32], [6.49, 2.84, 7.06], [4.66, 6.26, 10.77], [4.42, 6.18, 8.15], [4.66, 11.44, 2.69], [6.46, 9.26, 4.88], [0.18, 3.01, 5.86], [0.17, 11.24, 7.26], [11.26, 6.49, 6.4], [7.05, 5.23, 8.75], [0.75, 8.99, 5.83], [5.84, 2.51, 9.8], [1.2, 1.86, 8.02], [9.31, 10.71, 11.61]]}}, "density": {"method": "The volume that VASP's r²SCAN+rVV10 gave after the learned potential's quench.", "known_error": "It was 4% from the measured density (root mean square) in 45 oxide glasses and dense films.", "g_per_cm3": 7.21}, "thermal_conductivity": {"method": "Calculated by the harmonic theory of Allen and Feldman, in r²SCAN+rVV10 without spin, by our plane-wave PAW DFT code. That relaxed the cell's atoms again at its volume, to 0.003 eV/Å, and found its force constants by perturbation theory, at 500 eV and Γ. They were interpolated to 4×4×4 wavevectors, with the long-ranged forces of the Born charges. A mode's diffusivity sums its couplings to the others by the heat flux, and we gave that sum's delta function a Gaussian's standard deviation of 0.87 meV, which is four spacings of the lower half of the modes. The modes have Bose–Einstein statistics, and the structure is frozen at every temperature. Anharmonicity, the long free paths of sound waves, any electrons' heat and a film's interfaces are left out.", "known_error": "It usually reads low, and it failed its check on films. For about 55 bulk oxide glasses at room temperature, it gave a median 0.8 of the measured value, and 0.65 to 1.1 for eight in ten. About a quarter of those were measured as diffusivities, which we multiplied by our own heat capacities. For 19 oxide and nitride films the median was 0.8 too, but that range was 0.5 to 1.6, and it predicted the changes between one laboratory's films no better than assuming none. In–Zn and In–Ga–Zn oxides read 0.45 to 0.75, and no oxide of Hf or Zr could be checked. Other temperatures are nearly unchecked, and the cold values can be much lower still, as Si₃N₄'s was at 100 K.", "cautions": ["Some of these results are doubtful; see the notes after them."], "at_300_k_w_per_m_k": 0.668, "along_x_y_and_z_at_300_k_w_per_m_k": [0.652, 0.634, 0.719], "by_temperature_w_per_m_k": {"100 K": 0.373, "150 K": 0.49, "200 K": 0.573, "250 K": 0.63, "300 K": 0.668, "400 K": 0.715, "500 K": 0.74, "600 K": 0.754}, "notes_on_the_results": {"cautions": ["In this cell, some interpolated modes away from Γ are imaginary, and are left out."]}}, "dielectric_response": {"method": "Perturbation theory in r²SCAN+rVV10 by our DFT code, on a shifted 2×2×2 mesh, with the ions' part from the harmonic modes at Γ. One soft mode can dominate that part in a cell.", "known_error": "These weren't themselves checked against measurements. In 356 oxide cells both constants were a median 2% above those of a method in VASP, whose static constant erred by about 25% against measured oxides. That one was 1.6 to 1.8 times too high for five of nine films with much La or Zr, and only 0.4 to 0.6 of the four highest measured constants, those of Nb₂O₅, SrTa₂O₆, LaLuO₃ and a bismuth borate.", "electronic_dielectric_constant": 4.03, "static_dielectric_constant": 19.2, "mean_born_charges_e": {"Hf": 4.57, "La": 4.15, "O": -2.5}}, "notes_on_the_results": {"remarks": ["2 of the 6 melts showed Bragg peaks at first, and ended amorphous only when cooled again, faster."]}, "run_times": ["r²SCAN+rVV10 relaxation, perturbation theory with a field and Allen–Feldman sums in our DFT code (104 atoms): 1,062 s on 16 vCPUs (AMD EPYC)."]}